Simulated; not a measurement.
{"formula": "BiInS3", "space_group": "Pnma", "property": "point defect", "of": {"defect": "Sn on Bi's site"}, "method": {"name": "DD-RSH-CAM supercell at one k-point, with the atoms held where r²SCAN+rVV10 left them after a search in PBEsol, and corrected for its size", "program": "VASP 6.6.1, with our DFT code for the band gap and the permittivities, and pydefect 0.10.1 for the correction", "known_error": "Seventeen donors' levels were 0.19 eV from measured ones on average, but the six deeper than 0.1 eV were 0.4 off and the worst 1.7."}, "notes": ["Charges from +3 to −1 were calculated, in a supercell of 60 atoms whose images lie 10.1 Å apart. There, at one mean-value k-point, away from Γ, VASP relaxed 13 defect structures with PBEsol, and then, with r²SCAN+rVV10, the best at each charge that the defect held. A relaxation stops, often at its first step in the second functional, once it is predicted to gain under 4 meV more in the first or 8 meV in the second, and that gain is counted. One that runs out of steps may have up to 50 meV left. The size correction (after Kumagai and Oba) uses a static permittivity of 18 to 35 by axis.", "Only the nearest neighbours are listed, so longer bonds may be left out.", "The remaining notes are on the crystal's structure and ground state.", "Without spin–orbit coupling, the gap in r²SCAN+rVV10 of a compound of Pb, Bi or Po can be far wider than the real one, as it is in PbTe and Bi₂Te₃.", "With spin–orbit coupling a gap in r²SCAN+rVV10 is usually too narrow, so it needn't be nearer the real one than the gap without."], "caution": "Some of these results are doubtful; see the notes after them.", "values": {"host_band_gap_eV": 2.29, "stable_charges": null, "transition_levels": [{"charges": "+2/+1", "above_valence_band_eV": null, "below_conduction_band_eV": null}, {"charges": "+1/-1", "above_valence_band_eV": 1.27, "below_conduction_band_eV": 1.02}]}, "structure": {"cell": {"a": 9.333, "b": 3.903, "c": 13.11}, "sites": [["Bi", "4c", 0.0166, 0.25, 0.155], ["In", "4c", 0.1571, 0.25, 0.5428], ["S", "4c", 0.1605, 0.25, 0.9776], ["S", "4c", 0.3053, 0.25, 0.7095], ["S", "4c", 0.4965, 0.25, 0.1153]], "relaxed_in": "r²SCAN+rVV10", "starting_structure": "a calculated one from the Alexandria database"}, "ground_state": {"method": "r²SCAN+rVV10", "program": "our DFT code", "energy_above_hull_meV_per_atom": 0, "magnetic_order": "none"}, "notes_on_the_results": {"notes": ["VASP then ran DD-RSH-CAM on five of the defect's structures and on the perfect cell, with the atoms held. Those are the states that were stable in r²SCAN or might become so, and the hybrid hasn't tested any other charge. The valence-band top is the perfect cell's highest level, moved by r²SCAN's step from its k-point to the true top, and the gap of 2.3 eV is DD-RSH-CAM's by our DFT code. These values leave out spin–orbit coupling, which narrows the ground state's gap by 0.32 eV. DD-RSH-CAM's share of exact exchange falls from 100% at short range to 11% at long range, which is the inverse of the crystal's electronic permittivity, and is half way between at 0.4 Å.", "A carrier is widely spread in the hybrid. In so small a cell its exchange with itself and the size correction then make its level too deep, so that isn't settled.", "As the Fermi level rises through the gap, the defect's charge seems to go from +2 to +1, then −1. (+2/+1) isn't settled, and came out 0.25 eV above the valence-band top and 2.04 eV below the conduction-band bottom. (+1/−1) lies 1.27 eV above the valence-band top and 1.02 eV below the conduction-band bottom. It takes more than one electron at once (negative U), and there the charge 0 lies 0.15 eV higher.", "Counting from the valence-band top, the study from r²SCAN+rVV10's energies, in HSE06's gap of 2.2 eV, has (+1/−1) at 1.10 eV. That puts (+1/−1) 1.07 eV below HSE06's conduction-band bottom.", "At a charge of −1, it has 6 S at 2.69 to 3.13 Å, where Bi had 6 S at 2.66 to 3.09 Å. At a charge of +1, it has 5 S at 2.43 to 2.58 Å, where Bi had 6 S at 2.66 to 3.09 Å (of which 1 S is now 3.79 Å away), and lies 0.7 Å off the site. At a charge of +2, with one unpaired electron and 46% of the atoms' spin on one S, it has 5 S at 2.43 to 2.57 Å, where Bi had 6 S at 2.66 to 3.09 Å (of which 1 S is now 3.87 Å away), and lies 0.8 Å off the site.", "At a charge of +2 a carrier has a wide orbital, which in so small a cell gains up to 0.19 eV too much by exchange with itself, so it may be bound that much less.", "That near the valence-band top, and at so high a charge, (+2/+1) may not lie in the gap at all, given the error of the correction for the cell's size.", "The remaining notes are on the crystal's structure and ground state.", "Learned potentials relaxed some other structures of this formula and put them higher, and DFT didn't calculate them, so one may still be lower."]}, "run_times": {"this_property": ["Our DFT code, r²SCAN DFPT permittivity and Born charges with their ground state (20 atoms, 36 k-points, further k-points of its own for the field's response): 36 s on 16 vCPUs (AMD EPYC).", "Our DFT code, RPA@r²SCAN dielectric matrix at one q-point with its ground state (20 atoms, 2 k-points, 1,992 empty bands, 150 eV screening cutoff): 96 s on 16 vCPUs (AMD EPYC).", "Our DFT code, DD-RSH-CAM single point (20 atoms, 24 k-points): 79 s on 32 vCPUs (AMD EPYC).", "Our DFT code, DD-RSH-CAM's screened stand-in single point with band energies (20 atoms, 24 k-points, bands at 3 k-points): 2.1 min on 32 vCPUs (AMD EPYC).", "Our DFT code, r²SCAN single point, 2 runs (20 atoms): 10 s (20 k-points) and 20 s (84 k-points) on 4 vCPUs (AMD EPYC).", "Our DFT code, r²SCAN single point with band energies, 2 runs (20 atoms, 20 k-points): 10 s (bands at 32 k-points) and 13 s (bands at 67 k-points) on 16 vCPUs (AMD EPYC).", "Our DFT code, r²SCAN single point with band energies, 3 runs (20 atoms): from 15 s (20 k-points, bands at 10 k-points) to 16 s (20 k-points, bands at 17 k-points) on 4 vCPUs (AMD EPYC), summing to 46 s.", "Our DFT code, HSE06 single point with band energies (20 atoms, 24 k-points, bands at 3 k-points): 90 s on 32 vCPUs (AMD EPYC).", "Our DFT code, r²SCAN DFPT Γ-point phonons, permittivity and Born charges with their ground state (20 atoms, 36 k-points, further k-points of its own for the field's response): 70 s on 16 vCPUs (AMD EPYC).", "pydefect, finite-size charge corrections, 18 runs: 2 to 3 s each on 4 vCPUs (AMD EPYC), summing to 39 s.", "Its runs, timed or not, include those on the perfect crystal, and the semilocal search for the defect's structures."]}}